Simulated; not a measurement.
{"material": "I4₁md TaP(001) on P6/mmm VB₂(10-12)", "family": "joints between two conductors", "design": {"substrate": "VB2", "film": "TaP", "fit": 1}, "method": "One abrupt interface between two stoichiometric slabs in vacuum, at 0 K, with the film strained to the substrate. Indices are on the axes of each space group's standard setting. Each crystal was relaxed beforehand in r²SCAN+rVV10 in VASP. The learned potential PET-MAD ranked its faces and endings, and with D3 chose the arrangement, and but for magnetic metals and some other magnets set the film's thinning and inner displacements and each slab's far face, which DFT holds as they are. On earlier builds of our DFT code (PAW, 480 eV, dipole correction), r²SCAN+rVV10 first relaxed up to 6 Å on each side of the interface, and the same atoms of each slab alone, for up to three pairs of endings. The reported pair is the one that then had the highest work of separation less the cost of its two cuts, which is the potential's less what the bare slabs gain in DFT. The (001) of TaP is cut with its metal outermost. Wherever its bare slab's outer plane isn't yet wholly of P, the method starts that slab again with its outer bilayer slid and turned over, so that each Ta lies over an atom of P in the next bilayer, and each P over one of Ta. The film is then joined to the substrate again. PET-MAD, with D3, tries 48 placings of the two relaxed slabs as rigid bodies, and r²SCAN+rVV10 relaxes the best. That cell ends 0.25 J/m² above the first, so the first is reported. In the reported joined cell, TaP's outer plane is still wholly of Ta. The other bare slab is the search's own, and may not be its lowest.", "check_against_measurements": {"summary": "The works were compared with published values for 30 pairs. The 6 pairs of solid elements, whose values rest on estimated surface energies, were 0.27 J/m² off (root mean square), but the 24 of a metal on a carbide, nitride or boride, mostly measured as liquid drops and then raised by 28% (the median by which the solid metals' calculated surface energies exceed their liquids' measured surface tensions), were 1.3 J/m² too high on average, and their differences hardly beat predicting none (1.15 against 1.26 J/m²). The work functions of 41 faces, nearly all of elements, were 0.31 eV off, and 0.11 eV too low on average. Works between other compounds, and the distance, are unchecked. About a fifth of the library was added after this comparison: most of its magnets, ordered alloys and semimetals, every crystal of over 24 atoms, and those with Pr, Nd or a noble gas.", "properties": {"work of separation": {"bar": "missed, with an error in a change of 1.18 J/m², against a bar of 0.45 and 1.44 for predicting no change", "least_change_taken_as_resolved": "1.45 J/m²"}, "contact potential": {"bar": "missed, with an error in a change of 0.41 eV, against a bar of 0.30 and 0.82 for predicting no change", "least_change_taken_as_resolved": "0.45 eV"}}}, "warnings": ["Nothing tests how far the two crystals would react in time, or whether this interface could be grown. Other faces, endings or oxygen contents can give very different values."], "caution": "Some of these results are doubtful; see the notes after them.", "substrate": {"formula": "VB2", "space_group": "P6/mmm", "lattice_lengths_A": [2.986, 2.986, 3.008], "face": "(10-12)", "cells_in_the_ending": 1, "outer_planes_before_relaxing": "V, B at 0.4 Å, B at 0.9 Å, V at 1.3 Å", "on_the_relaxed_bare_face": "each element's outermost atom lies at a depth of 0.0 Å for V and 0.3 Å for B", "bare_work_function_eV": 3.85}, "film": {"formula": "TaP", "space_group": "I4_1md", "lattice_lengths_A": [3.318, 3.318, 11.35], "face": "(001)", "cells_in_the_ending": 1, "outer_planes_before_relaxing": "Ta, P at 0.9 Å, Ta at 2.8 Å", "on_the_relaxed_bare_face": "each element's outermost atom lies at a depth of 0.0 Å for P and 0.9 Å for Ta", "note": "The lattice lengths are the unstrained crystal's, and the bare levels the strained film's.", "bare_work_function_eV": 4.46}, "fit": "8 cells of TaP(001) on 5 of VB₂(10-12), with [010] along [4-2-2-3], in 89.3 Å² and 200 atoms; the film is strained by +0.8% and +0.6% in the plane and −0.5% along its normal", "values": {"work_of_separation_J_per_m2": 2.85, "shortest_distance_across_A": 2.22, "contact_potential_eV": 0.61}, "standard_errors": {}, "definitions": {"work_of_separation_J_per_m2": "The energy to part the interface into two relaxed slabs, with the film still strained.", "shortest_distance_across_A": "The shortest distance between an atom of the substrate and one of the film.", "contact_potential_eV": "The film's work function less the substrate's, on the bare faces that join."}, "search": ["the learned potential PET-MAD, with D3's dispersion, relaxed 32 placings of 2 pairs of endings, and has a work of separation of 4.89 J/m² for this one, against its own bare slabs", "VB₂ ends, before relaxing and in one cell of its face, in V, B at 0.4 Å, B at 0.9 Å, V at 1.3 Å", "TaP ends, before relaxing and in one cell of its face, in Ta, P at 0.9 Å, Ta at 2.8 Å"], "other_endings": ["ranked 0.23 J/m² behind, before the first pair was started again, was the pair with VB₂ ending in B, B at 0.4 Å, V at 0.9 Å, B at 1.3 Å", "only the first pair of endings was started again, so the others' values aren't given"], "bonding": "shortest distance across 2.22 Å (Ta–B, the film's atom first); contacts within 1.17 times their covalent radii and 0.7 Å of both atoms' shortest: Ta–B 12.3 per nm² at 2.22–2.76 Å, Ta–V 11.2 per nm² at 2.28–3.22 Å, P–V 4.5 per nm² at 2.67–2.97 Å", "structure": {"cell_A": [[2.986, 5.982, 0.0], [-11.942, 5.982, 0.0], [0.0, 0.0, 38.4]], "symbols": "B B V B B V B B V B B V B B V B B V B B V B B V B B V B B V B B V B B V B B V B B V B B V B B V B B V B B V B B V B B V B B V B B V B B V B B V B B V B B V B B V B B V B B V B B V B B V B B V B B V B B V B B V B B V B B V B B V B B V B B V P Ta P Ta P Ta P Ta P Ta P Ta P Ta P Ta P Ta P Ta P Ta P Ta P Ta P Ta P Ta P Ta P Ta P Ta P Ta P Ta P Ta P Ta P Ta P Ta P Ta P Ta P Ta P Ta P Ta P Ta P Ta P Ta P Ta P Ta P Ta P Ta P Ta P Ta P Ta P Ta", "substrate_atoms": 120, "positions_from_the_learned_potential_A": [[-5.97, 9.68, 7.42], [-7.46, 10.5, 7.64], [-7.46, 8.39, 8.22], [-7.46, 6.06, 8.38], [-8.96, 6.79, 8.85], [-8.96, 4.55, 9.45], [-5.97, 8.26, 9.85], [-7.46, 9.02, 10.29], [-7.46, 6.77, 10.71], [-7.46, 10.52, 11.14], [-8.96, 11.26, 11.57], [-5.97, 9.01, 12.0], [-5.98, 6.77, 12.43], [-7.47, 7.5, 12.88], [-10.45, 5.25, 13.31], [-7.46, 8.98, 13.76], [-8.96, 9.71, 14.19], [-5.96, 7.49, 14.59], [-8.95, 5.24, 15.1], [-7.42, 6.0, 15.51], [-7.47, 9.7, 15.89], [-7.37, 7.52, 16.54], [-8.95, 8.21, 16.65], [-8.86, 6.07, 17.15], [-5.97, 3.7, 7.42], [-7.46, 4.52, 7.64], [-4.48, 8.39, 8.22], [-4.48, 6.06, 8.38], [-5.97, 6.79, 8.85], [-5.97, 4.55, 9.45], [-2.99, 8.26, 9.85], [-4.48, 9.02, 10.29], [-4.48, 6.77, 10.71], [-7.46, 4.54, 11.14], [-8.96, 5.28, 11.57], [-5.97, 3.03, 12.0], [-2.99, 6.77, 12.41], [-4.48, 7.51, 12.85], [-7.47, 5.26, 13.29], [-4.49, 9.0, 13.72], [-5.98, 9.74, 14.19], [-2.98, 7.52, 14.52], [-5.96, 5.22, 14.99], [-4.46, 6.0, 15.38], [-7.46, 3.74, 15.81], [-4.46, 7.51, 16.34], [-5.87, 8.3, 16.91], [-5.82, 5.81, 17.03], [-2.99, 3.7, 7.42], [-4.48, 4.52, 7.64], [-4.48, 2.4, 8.22], [-1.49, 6.06, 8.38], [-2.99, 6.79, 8.85], [-2.99, 4.55, 9.45], [-2.99, 2.27, 9.85], [-4.48, 3.04, 10.29], [-1.49, 6.77, 10.71], [-4.48, 4.54, 11.14], [-5.97, 5.28, 11.57], [-2.99, 3.03, 12.0], [0.0, 6.76, 12.43], [-1.49, 7.5, 12.84], [-4.48, 5.26, 13.26], [-4.47, 3.01, 13.69], [-5.96, 3.75, 14.13], [-2.99, 1.51, 14.56], [-2.97, 5.22, 14.96], [-1.49, 6.0, 15.38], [-4.43, 3.73, 15.77], [-1.51, 7.58, 16.31], [-3.01, 8.31, 16.69], [-2.95, 6.1, 16.87], [-8.96, 9.68, 7.42], [1.49, 4.52, 7.64], [-10.45, 8.39, 8.22], [-10.45, 6.06, 8.38], [-0.0, 0.81, 8.85], [-8.96, 10.54, 9.45], [-8.96, 8.26, 9.85], [1.49, 3.04, 10.29], [-10.45, 6.77, 10.71], [1.49, 4.54, 11.14], [-0.0, 5.28, 11.57], [-8.96, 9.01, 12.0], [-8.96, 6.76, 12.44], [-10.45, 7.49, 12.89], [1.49, 5.24, 13.3], [1.49, 2.98, 13.76], [-0.0, 3.72, 14.18], [-8.96, 7.48, 14.6], [-8.97, 11.19, 15.03], [-10.46, 5.97, 15.53], [1.45, 3.69, 15.92], [-10.5, 7.46, 16.53], [-0.08, 2.23, 16.95], [2.88, 5.89, 17.04], [0.0, 3.7, 7.42], [-1.49, 4.52, 7.64], [-1.49, 2.4, 8.22], [1.49, 6.06, 8.38], [-0.0, 6.79, 8.85], [0.0, 4.55, 9.45], [-0.0, 2.27, 9.85], [-1.49, 3.04, 10.29], [-1.49, 0.79, 10.71], [-1.49, 4.54, 11.14], [-2.99, 5.28, 11.57], [0.0, 3.03, 12.0], [0.0, 0.77, 12.44], [-1.49, 1.51, 12.87], [-1.49, 5.25, 13.26], [-1.49, 2.99, 13.73], [-2.98, 3.74, 14.12], [-0.02, 1.49, 14.61], [-0.02, 5.21, 15.03], [1.45, 5.96, 15.48], [-1.51, 3.72, 15.83], [-1.54, 1.5, 16.4], [-3.01, 2.3, 16.79], [-0.16, 6.06, 17.04], [-3.93, 7.88, 30.98], [-6.16, 7.13, 30.09], [-4.67, 6.39, 28.15], [-5.42, 8.63, 27.19], [-6.17, 7.14, 25.32], [-3.93, 7.89, 24.39], [-5.41, 8.63, 22.52], [-4.7, 6.37, 21.58], [-3.93, 7.92, 19.71], [-4.65, 2.54, 18.6], [-0.94, 6.39, 30.98], [-3.18, 5.64, 30.09], [-1.69, 4.9, 28.15], [-2.43, 7.14, 27.19], [-3.18, 5.65, 25.32], [-0.94, 6.39, 24.39], [-2.43, 7.14, 22.48], [-1.66, 4.9, 21.57], [-0.85, 6.34, 19.59], [-1.55, 1.29, 18.8], [2.04, 4.89, 30.98], [-0.19, 4.14, 30.09], [1.3, 3.4, 28.15], [0.55, 5.64, 27.19], [-0.2, 4.15, 25.32], [2.04, 4.9, 24.39], [0.54, 5.66, 22.51], [1.31, 3.43, 21.64], [1.98, 4.97, 19.7], [-10.64, 5.63, 19.07], [-6.91, 9.38, 30.98], [-9.15, 8.63, 30.09], [-7.66, 7.89, 28.15], [-8.4, 10.13, 27.19], [-9.15, 8.64, 25.32], [-6.92, 9.38, 24.39], [-8.41, 10.14, 22.53], [-7.67, 7.89, 21.64], [-6.97, 9.41, 19.8], [-7.8, 4.04, 18.66], [-5.42, 4.89, 30.98], [-7.66, 4.14, 30.09], [-6.16, 3.4, 28.15], [-6.91, 5.64, 27.19], [-7.66, 4.15, 25.32], [-5.42, 4.9, 24.39], [-6.91, 5.64, 22.51], [-6.17, 3.41, 21.57], [-5.56, 4.83, 19.56], [-3.27, 5.62, 19.1], [-2.43, 3.4, 30.98], [-4.67, 2.65, 30.09], [-3.18, 1.91, 28.15], [-3.92, 4.15, 27.19], [-4.67, 2.65, 25.32], [-2.44, 3.4, 24.39], [-3.92, 4.13, 22.49], [-3.16, 1.89, 21.54], [-2.41, 3.4, 19.68], [-0.11, 4.03, 18.7], [0.55, 1.9, 30.98], [-1.69, 1.15, 30.09], [-0.19, 0.41, 28.15], [-0.94, 2.65, 27.19], [-1.69, 1.16, 25.32], [0.55, 1.91, 24.39], [-0.95, 2.67, 22.51], [-0.2, 0.42, 21.63], [0.66, 1.93, 19.81], [-9.14, 8.76, 18.78], [-8.41, 6.39, 30.98], [-10.64, 5.64, 30.09], [-9.15, 4.9, 28.15], [-9.9, 7.14, 27.19], [-10.65, 5.65, 25.32], [-8.41, 6.39, 24.39], [-9.9, 7.16, 22.53], [-9.15, 4.91, 21.62], [-8.41, 6.4, 19.71], [-6.24, 7.23, 18.99]], "relaxed_positions_A": [[-5.97, 9.68, 7.42], [-7.46, 10.5, 7.64], [-7.46, 8.39, 8.22], [-7.46, 6.06, 8.38], [-8.96, 6.79, 8.85], [-8.96, 4.55, 9.45], [-5.97, 8.26, 9.85], [-7.46, 9.02, 10.29], [-7.46, 6.77, 10.71], [-7.46, 10.52, 11.14], [-8.96, 11.26, 11.57], [-5.97, 9.01, 12.0], [-5.98, 6.77, 12.44], [-7.47, 7.51, 12.88], [-10.45, 5.26, 13.33], [-7.47, 8.99, 13.77], [-8.97, 9.72, 14.21], [-5.96, 7.51, 14.61], [-8.95, 5.26, 15.12], [-7.43, 6.02, 15.53], [-7.47, 9.71, 15.9], [-7.37, 7.54, 16.6], [-8.95, 8.23, 16.67], [-8.85, 6.07, 17.18], [-5.97, 3.7, 7.42], [-7.46, 4.52, 7.64], [-4.48, 8.39, 8.22], [-4.48, 6.06, 8.38], [-5.97, 6.79, 8.85], [-5.97, 4.55, 9.45], [-2.99, 8.26, 9.85], [-4.48, 9.02, 10.29], [-4.48, 6.77, 10.71], [-7.46, 4.54, 11.14], [-8.96, 5.28, 11.57], [-5.97, 3.03, 12.0], [-2.99, 6.77, 12.42], [-4.49, 7.52, 12.86], [-7.47, 5.28, 13.3], [-4.49, 9.01, 13.74], [-5.98, 9.75, 14.2], [-2.98, 7.53, 14.53], [-5.96, 5.24, 15.01], [-4.45, 6.02, 15.39], [-7.45, 3.76, 15.83], [-4.46, 7.53, 16.35], [-5.86, 8.32, 16.92], [-5.81, 5.88, 17.04], [-2.99, 3.7, 7.42], [-4.48, 4.52, 7.64], [-4.48, 2.4, 8.22], [-1.49, 6.06, 8.38], [-2.99, 6.79, 8.85], [-2.99, 4.55, 9.45], [-2.99, 2.27, 9.85], [-4.48, 3.04, 10.29], [-1.49, 6.77, 10.71], [-4.48, 4.54, 11.14], [-5.97, 5.28, 11.57], [-2.99, 3.03, 12.0], [0.01, 6.77, 12.43], [-1.49, 7.51, 12.85], [-4.48, 5.27, 13.26], [-4.47, 3.02, 13.7], [-5.97, 3.77, 14.14], [-2.99, 1.52, 14.57], [-2.97, 5.24, 14.97], [-1.49, 6.02, 15.4], [-4.43, 3.75, 15.77], [-1.52, 7.61, 16.34], [-3.02, 8.35, 16.74], [-2.96, 6.12, 16.91], [-8.96, 9.68, 7.42], [1.49, 4.52, 7.64], [-10.45, 8.39, 8.22], [-10.45, 6.06, 8.38], [-0.0, 0.81, 8.85], [-8.96, 10.54, 9.45], [-8.96, 8.26, 9.85], [1.49, 3.04, 10.29], [-10.45, 6.77, 10.71], [1.49, 4.54, 11.14], [-0.0, 5.28, 11.57], [-8.96, 9.01, 12.0], [-8.96, 6.76, 12.45], [-10.45, 7.5, 12.89], [1.48, 5.25, 13.31], [1.48, 3.0, 13.77], [-0.01, 3.73, 14.2], [-8.97, 7.49, 14.62], [-8.97, 11.2, 15.05], [-10.47, 5.98, 15.56], [1.44, 3.69, 15.93], [-10.5, 7.48, 16.56], [-0.08, 2.25, 16.97], [2.86, 5.91, 17.08], [0.0, 3.7, 7.42], [-1.49, 4.52, 7.64], [-1.49, 2.4, 8.22], [1.49, 6.06, 8.38], [-0.0, 6.79, 8.85], [0.0, 4.55, 9.45], [-0.0, 2.27, 9.85], [-1.49, 3.04, 10.29], [-1.49, 0.79, 10.71], [-1.49, 4.54, 11.14], [-2.99, 5.28, 11.57], [0.0, 3.03, 12.0], [0.0, 0.78, 12.45], [-1.49, 1.51, 12.88], [-1.48, 5.26, 13.28], [-1.49, 3.0, 13.74], [-2.98, 3.75, 14.13], [-0.02, 1.48, 14.62], [-0.02, 5.23, 15.04], [1.45, 5.98, 15.5], [-1.51, 3.73, 15.84], [-1.55, 1.52, 16.42], [-3.02, 2.33, 16.8], [-0.17, 6.09, 17.07], [-3.9, 7.87, 31.09], [-6.14, 7.12, 30.2], [-4.65, 6.38, 28.26], [-5.39, 8.63, 27.3], [-6.14, 7.13, 25.43], [-3.91, 7.88, 24.5], [-5.39, 8.62, 22.62], [-4.68, 6.37, 21.65], [-3.91, 7.91, 19.77], [-4.67, 2.51, 18.66], [-0.92, 6.38, 31.09], [-3.16, 5.63, 30.2], [-1.66, 4.89, 28.26], [-2.41, 7.13, 27.3], [-3.16, 5.64, 25.43], [-0.92, 6.38, 24.5], [-2.41, 7.13, 22.59], [-1.65, 4.89, 21.64], [-0.84, 6.34, 19.68], [-1.52, 1.27, 18.86], [2.07, 4.88, 31.09], [-0.17, 4.13, 30.2], [1.32, 3.39, 28.26], [0.58, 5.63, 27.3], [-0.17, 4.14, 25.43], [2.06, 4.89, 24.5], [0.57, 5.65, 22.62], [1.33, 3.43, 21.71], [2.03, 4.94, 19.76], [-10.61, 5.64, 19.09], [-6.89, 9.37, 31.09], [-9.13, 8.62, 30.2], [-7.63, 7.88, 28.26], [-8.38, 10.12, 27.3], [-9.13, 8.63, 25.43], [-6.89, 9.38, 24.5], [-8.38, 10.13, 22.63], [-7.64, 7.86, 21.73], [-6.96, 9.4, 19.87], [-7.79, 4.04, 18.73], [-5.4, 4.88, 31.09], [-7.63, 4.13, 30.2], [-6.14, 3.39, 28.26], [-6.89, 5.63, 27.3], [-7.64, 4.14, 25.43], [-5.4, 4.89, 24.5], [-6.89, 5.62, 22.61], [-6.15, 3.39, 21.64], [-5.54, 4.84, 19.63], [-3.23, 5.6, 19.11], [-2.41, 3.39, 31.09], [-4.65, 2.64, 30.2], [-3.15, 1.9, 28.26], [-3.9, 4.14, 27.3], [-4.65, 2.65, 25.43], [-2.41, 3.39, 24.5], [-3.91, 4.13, 22.59], [-3.14, 1.88, 21.63], [-2.41, 3.38, 19.72], [-0.07, 4.04, 18.75], [0.57, 1.89, 31.09], [-1.66, 1.14, 30.2], [-0.17, 0.4, 28.26], [-0.92, 2.64, 27.3], [-1.67, 1.15, 25.43], [0.57, 1.9, 24.5], [-0.93, 2.66, 22.61], [-0.18, 0.41, 21.7], [0.66, 1.93, 19.87], [-9.12, 8.69, 18.83], [-8.38, 6.38, 31.09], [-10.62, 5.63, 30.2], [-9.13, 4.89, 28.26], [-9.87, 7.13, 27.3], [-10.62, 5.64, 25.43], [-8.38, 6.38, 24.5], [-9.88, 7.14, 22.63], [-9.14, 4.9, 21.7], [-8.39, 6.38, 19.79], [-6.24, 7.23, 19.03]], "largest_force_eV_per_A": 0.032}, "notes_on_the_results": {"warnings": ["TaP has few states at its Fermi level, which its faces, strain or doping can therefore move, and it's calculated without spin–orbit coupling.", "Alone, the slab of TaP has rearranged, moving an atom of Ta by 2.0 Å. Its bare levels are that slab's, and the work is measured against it.", "The new slab is one more start, and not a search of the face's reconstructions, and the second joined cell is one more placing. A lower joined cell would have a higher work, and could have another line-up and dipole. The comparison with measurements had each search's own bare slabs and joined cell, so it doesn't test a work that is found this way.", "The pairs of endings were ranked before this one was started again, and another could come first if it were too. The standard errors don't allow for that."]}, "run_times": ["structure search with the learned potential PET-MAD and D3 (200 atoms): 411 s on 16 vCPUs (AMD EPYC).", "r²SCAN+rVV10 relaxation of a slab in our DFT code, 5 runs (80 to 200 atoms): 115 to 613 s each on 16 vCPUs (AMD EPYC).", "r²SCAN+rVV10 single point of a slab in our DFT code, 2 runs (200 atoms): 487 to 617 s each on 60 vCPUs (Intel Xeon).", "r²SCAN+rVV10 single point of a slab in our DFT code, 3 runs (80 to 120 atoms): 172 to 328 s each on 16 vCPUs (AMD EPYC, Intel Xeon).", "r²SCAN+rVV10 single point of a slab in our DFT code, 2 runs (200 atoms): 341 to 511 s each on 32 vCPUs (AMD EPYC, Intel Xeon).", "r²SCAN+rVV10 single point of a slab in our DFT code, 3 runs (80 to 120 atoms): 146 to 243 s each on 16 vCPUs (AMD EPYC, Intel Xeon).", "r²SCAN+rVV10 relaxation of a slab in our DFT code, 2 runs (80 to 200 atoms): 189 to 768 s each on 16 vCPUs (AMD EPYC, Intel Xeon).", "search of a film's placings with the learned potential PET-MAD and D3 (200 atoms): 183 s on 16 vCPUs (AMD EPYC)."]}